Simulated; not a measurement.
{"material": "ZrB₂ on InP(001)", "family": "semiconductors under one contact", "design": {"semiconductor": "InP", "face": "(001)", "contact": "ZrB2"}, "name": "ZrB₂ on InP(001)", "semiconductor": "InP", "semiconductor_face": "(001)", "contact": "ZrB2", "contact_structure": "AlB₂ type", "contact_space_group": "P6/mmm", "spin": "none, so any magnetic order is left out", "terminating_element": null, "segregated_element": null, "method": "Periodic cells of alternating semiconductor and contact, each with two interfaces and its own orientation of the contact, which takes the strain. The learned potential PET-MAD chose each cell's endings and arrangement. Our DFT code then relaxed all but the semiconductor's middle in r²SCAN (PAW, 480 eV). A barrier joins r²SCAN's Fermi level to the bulk's HSE06 band edges through the electrostatic potential in that middle, with spin–orbit coupling in the valence edge. It and the interface energy are means of the cell's two interfaces. The interface energy is against the bulk semiconductor and the strained contact, whose strain energy is the learned potential's, at the chemical potentials given, and against the pure element for any added atoms. A relaxation has settled once its forces are under 0.12 eV/Å and the next step promises under 0.03 eV, or once they are under 0.35 eV/Å and two steps have gained under 0.03 eV.", "check_against_measurements": {"summary": "The calculated electron barriers were compared with 84 published values, for cleanly laid metals and a few silicides on 16 semiconductors, and their difference between two semiconductors under one contact was 0.42 eV off (root mean square), or 0.38 eV without two partly finished cases. Diamond, SiC, GaN and ZnO were then set aside, as their barriers had been 0.6 to 1.2 eV off in separate checks of changing the contact, and on the other eleven it was 0.30 eV off, against 0.58 eV for predicting none, with barriers that were 0.16 eV too low on average, and nearly 0.4 eV on ZnS, ZnTe and CdTe. The difference between two contacts on one III–V crystal was worse than predicting none, and so was that between two nitrides or other such compounds on Si or Ge. On Ge, counting a later comparison, six of the seven contacts that were calculated under 0.35 eV measure 0.49 to 0.60. The ordered alloys, InAs, GaSb, AlSb, AlP, BP, BAs, BeTe, CdSe, the polar faces of CdS, compound contacts on any of these but Si and Ge, hole barriers, interface energies and the effect of changing the face are unchecked.", "properties": {"electron barrier": {"bar": "missed, with an error in a change of 0.42 eV, against a bar of 0.40 and 1.50 for predicting no change, once two partly finished cases are counted", "least_change_taken_as_resolved": "0.45 eV"}}, "failed": {"a barrier's change between two contacts on one III–V crystal": "an error in a change of 0.22 eV, against a bar of 0.40 and 0.17 for predicting no change", "a barrier's change between two nitrides or other such compounds on Si or Ge": "an error in a change of 0.36 eV, against a bar of 0.40 and 0.26 for predicting no change"}}, "notes": ["every interface is clean and at 0 K; the search lets the outer 3 to 4 Å of each crystal mix, which for a reactive metal can take up most or all of the contact, as that may be only 11 Å thick", "the search is short and can miss the lowest arrangement, and the barriers have no image lowering or band bending", "the k-mesh is shifted to leave out the zone's centre, so states at a band's very edge aren't sampled; a negative barrier means that the Fermi level lies in the band, and its size is rough", "VASP supplied the band edges' small steps from the k-mesh to the true extrema, and the spin–orbit shift"], "caution": "Some of these results are doubtful; see the notes after them.", "electron_barrier_eV": 0.33, "hole_barrier_eV": 1.0, "hse06_band_gap_eV": 1.34, "interface_energy_J_per_m2": 1.48, "values_are": "means over the cells", "cells_without_a_result": 0, "barrier_standard_error_eV": 0.12, "barrier_standard_error_is": "from the difference between a cell's two interfaces", "chemical_potentials_against_the_elements_eV": {"In": -0.38, "P": -0.38, "Zr": -1.6, "B": -0.8}, "cells": [{"contact_face": "(10-10)", "contact_strains_percent": [6.3, -2.8], "area_angstrom2": 104.6, "formula": "B90In49P56Zr54", "electron_barrier_eV": 0.48, "hole_barrier_eV": 0.85, "interface_energy_J_per_m2": 1.35, "rough_electron_barriers_at_the_semiconductors_upper_and_lower_faces_from_the_field_in_its_middle_eV": [0.32, 0.65], "k_mesh": [4, 2, 1], "largest_force_eV_per_angstrom": 0.08, "relaxation_settled": true, "thickest_mixed_layer_angstrom": 0.0, "contact_atoms": 144, "contact_atoms_over_3.6_angstrom_from_the_semiconductors": 95, "structure_from_the_learned_potential": {"lattice_angstrom": [[4.174, 8.349, 0.0], [-8.349, 8.349, 0.0], [-3.161, -2.35, 41.042]], "species": ["Zr", "Zr", "Zr", "Zr", "Zr", "Zr", "Zr", "Zr", "Zr", "B", "B", "B", "B", "B", "B", "B", "B", "B", "B", "B", "B", "B", "B", "B", "B", "B", "B", "Zr", "Zr", "Zr", "Zr", "Zr", "Zr", "Zr", "Zr", "Zr", "P", "P", "P", "P", "P", "P", "P", "In", "In", "In", "In", "In", "In", "P", "P", "P", "P", "P", "P", "In", "In", "In", "In", "In", "In", "P", "P", "P", "P", "P", "P", "In", "In", "In", "In", "In", "In", "P", "P", "P", "P", "P", "P", "In", "In", "In", "In", "In", "In", "P", "P", "P", "P", "P", "P", "In", "In", "In", "In", "In", "In", "P", "P", "P", "P", "P", "P", "In", "In", "In", "In", "In", "In", "P", "P", "P", "P", "P", "P", "In", "In", "In", "In", "In", "In", "P", "P", "P", "P", "P", "P", "In", "In", "In", "In", "In", "In", "In", "P", "P", "P", "P", "P", "P", "P", "Zr", "Zr", "Zr", "Zr", "Zr", "Zr", "Zr", "Zr", "Zr", "B", "B", "B", "B", "B", "B", "B", "B", "B", "B", "B", "B", "B", "B", "B", "B", "B", "B", "Zr", "Zr", "Zr", "Zr", "Zr", "Zr", "Zr", "Zr", "Zr", "B", "B", "B", "B", "B", "B", "B", "B", "B", "B", "B", "B", "B", "B", "B", "B", "B", "B", "Zr", "Zr", "Zr", "Zr", "Zr", "Zr", "Zr", "Zr", "Zr", "B", "B", "B", "B", "B", "B", "B", "B", "B", "B", "B", "B", "B", "B", "B", "B", "B", "B", "Zr", "Zr", "Zr", "Zr", "Zr", "Zr", "Zr", "Zr", "Zr", "B", "B", "B", "B", "B", "B", "B", "B", "B", "B", "B", "B", "B", "B", "B", "B", "B", "B"], "cartesian_positions_angstrom": [[-0.469, 5.337, -16.513], [-3.745, 7.2, -16.513], [-4.194, 14.617, -16.51], [-0.946, 12.771, -16.509], [0.907, 8.115, -16.51], [-5.582, 11.84, -16.502], [-6.981, 9.046, -16.502], [-1.866, 2.564, -16.499], [-2.348, 9.972, -16.499], [-2.776, 4.889, -15.602], [-1.438, 7.645, -15.601], [-0.019, 10.441, -15.601], [0.458, 3.035, -15.584], [-4.67, 9.498, -15.585], [-3.253, 12.303, -15.59], [3.214, 8.579, -15.589], [1.849, 5.802, -15.577], [-6.062, 6.732, -15.577], [-2.107, 6.267, -14.759], [1.185, 4.401, -14.741], [-5.4, 8.132, -14.741], [-0.753, 9.042, -14.741], [-3.462, 3.492, -14.741], [-0.26, 1.633, -14.735], [-2.562, 13.68, -14.736], [-3.956, 10.898, -14.736], [2.522, 7.203, -14.735], [-4.416, 5.783, -13.787], [0.202, 6.751, -13.789], [-4.84, 13.219, -13.759], [-3.546, 16.012, -13.762], [-6.282, 10.441, -13.752], [-1.601, 11.312, -13.776], [1.56, 9.571, -13.775], [-1.087, 3.98, -13.703], [-3.125, 8.553, -13.706], [-3.47, 3.587, -12.72], [-0.744, 8.946, -12.716], [-0.271, 1.598, -12.697], [-3.945, 10.935, -12.697], [-4.183, 14.612, -11.666], [-0.134, 5.435, -11.614], [-4.056, 7.089, -11.61], [-6.274, 10.428, -10.616], [1.481, 10.431, -10.262], [-1.454, 10.43, -10.252], [-6.197, 6.386, -10.328], [2.01, 6.129, -10.327], [-2.094, 6.262, -10.26], [-2.051, 12.58, -8.922], [-2.143, 4.141, -8.814], [2.054, 8.283, -8.919], [-2.03, 8.377, -8.81], [-6.241, 12.398, -8.872], [-6.285, 8.464, -8.87], [-0.027, -0.002, -7.423], [0.006, 4.115, -7.412], [0.033, 8.32, -7.326], [-0.031, 12.549, -7.327], [-4.182, 8.407, -7.412], [-4.15, 12.522, -7.424], [-0.011, 2.056, -5.902], [0.006, 6.207, -5.908], [0.001, 10.435, -5.887], [-4.178, 6.312, -5.909], [-4.163, 10.463, -5.902], [-4.173, 14.608, -5.929], [-6.262, 6.262, -4.428], [-6.262, 10.436, -4.428], [2.087, 6.262, -4.428], [-2.087, 2.087, -4.428], [-2.087, 6.262, -4.428], [-2.087, 10.436, -4.428], [-6.262, 8.349, -2.952], [2.087, 4.174, -2.952], [2.087, 8.349, -2.952], [-2.087, 4.174, -2.952], [-2.087, 8.349, -2.952], [-2.087, 12.524, -2.952], [0.0, 12.524, -1.476], [-4.174, 8.349, -1.476], [-4.174, 12.524, -1.476], [0.0, 0.0, -1.476], [0.0, 4.174, -1.476], [0.0, 8.349, -1.476], [-4.174, 6.262, 0.0], [-4.174, 10.436, 0.0], [-4.174, 14.611, 0.0], [0.0, 2.087, 0.0], [0.0, 6.262, 0.0], [0.0, 10.436, 0.0], [-2.087, 2.087, 1.476], [-2.087, 6.262, 1.476], [-2.087, 10.436, 1.476], [-2.087, 14.611, 1.476], [-6.262, 10.436, 1.476], [2.087, 6.262, 1.476], [-2.087, 4.174, 2.952], [-2.087, 8.349, 2.952], [-2.087, 12.524, 2.952], [-6.262, 8.349, 2.952], [2.087, 4.174, 2.952], [2.087, 8.349, 2.952], [0.0, 0.0, 4.428], [0.0, 4.174, 4.428], [0.0, 8.349, 4.428], [-4.174, 4.174, 4.428], [-4.174, 8.349, 4.428], [-4.174, 12.524, 4.428], [-0.005, 2.082, 5.908], [0.006, 6.256, 5.946], [0.001, 10.439, 5.887], [-4.201, 6.258, 5.923], [-4.17, 10.436, 5.868], [-4.153, 14.619, 5.936], [-2.084, 14.623, 7.461], [-6.242, 10.388, 7.332], [2.112, 6.296, 7.423], [-2.104, 2.084, 7.363], [-2.116, 6.224, 7.392], [-2.092, 10.497, 7.326], [-2.216, 8.379, 8.764], [-6.087, 12.483, 8.802], [-2.105, 4.152, 8.901], [2.022, 8.38, 8.924], [-1.996, 12.528, 8.932], [-6.33, 8.363, 8.952], [0.124, 3.806, 10.141], [-4.216, 9.004, 10.236], [-0.189, 8.714, 10.252], [-4.064, 11.865, 10.264], [-0.076, 0.808, 10.284], [0.033, 11.774, 10.366], [0.072, 6.228, 11.808], [-3.654, 15.536, 12.562], [-4.61, 5.24, 12.563], [-3.131, 8.152, 12.604], [-5.03, 12.767, 12.627], [-6.403, 9.965, 12.634], [-1.355, 3.557, 12.643], [1.473, 8.922, 12.66], [0.505, 11.303, 13.644], [-5.498, 7.637, 13.651], [-0.401, 1.165, 13.653], [-4.073, 10.429, 13.651], [1.018, 3.906, 13.673], [-0.859, 8.545, 13.69], [-2.721, 13.218, 13.702], [-2.296, 5.802, 13.717], [2.415, 6.681, 13.737], [-1.789, 10.875, 14.615], [-3.64, 15.528, 14.623], [-4.568, 5.284, 14.626], [0.066, 6.238, 14.628], [-6.4, 9.948, 14.635], [-3.193, 8.108, 14.645], [-1.339, 3.473, 14.649], [-5.015, 12.723, 14.662], [1.463, 9.004, 14.664], [-3.885, 6.703, 15.485], [-1.094, 12.248, 15.492], [-2.483, 9.501, 15.495], [-0.632, 4.86, 15.498], [-2.022, 2.064, 15.499], [-7.113, 8.558, 15.497], [-4.328, 14.124, 15.506], [0.764, 7.612, 15.508], [-5.713, 11.335, 15.506], [0.301, 2.534, 16.405], [-6.19, 6.237, 16.406], [-4.797, 9.023, 16.407], [-2.954, 4.383, 16.408], [-0.17, 9.95, 16.413], [-1.56, 7.173, 16.414], [3.089, 8.095, 16.415], [1.691, 5.308, 16.416], [-3.4, 11.8, 16.417], [-5.724, 11.338, 17.317], [-4.333, 14.124, 17.318], [0.763, 7.625, 17.324], [-2.484, 9.485, 17.322], [-7.116, 8.557, 17.31], [-2.021, 2.065, 17.315], [-1.09, 12.266, 17.319], [-0.63, 4.85, 17.319], [-3.878, 6.702, 17.311], [-5.032, 12.731, 18.217], [-3.64, 15.515, 18.215], [1.459, 9.02, 18.216], [-1.788, 10.876, 18.22], [-6.423, 9.947, 18.214], [-1.325, 3.456, 18.214], [-4.572, 5.31, 18.213], [0.066, 6.238, 18.22], [-3.181, 8.094, 18.214], [2.388, 6.702, 19.118], [-0.395, 1.137, 19.113], [0.532, 11.341, 19.117], [-2.714, 13.197, 19.119], [0.996, 3.919, 19.114], [-2.254, 5.777, 19.118], [-5.498, 7.628, 19.116], [-0.861, 8.558, 19.118], [-4.106, 10.412, 19.119], [-5.035, 12.731, 20.02], [-3.643, 15.515, 20.02], [1.46, 9.02, 20.021], [-1.787, 10.875, 20.023], [-6.426, 9.947, 20.019], [-1.324, 3.454, 20.019], [-4.572, 5.311, 20.021], [0.066, 6.237, 20.022], [-3.181, 8.092, 20.022], [-4.341, 14.124, 20.922], [-7.123, 8.556, 20.923], [-2.019, 2.061, 20.922], [-1.093, 12.267, 20.923], [-5.732, 11.338, 20.921], [-0.629, 4.846, 20.922], [-3.877, 6.702, 20.924], [0.762, 7.629, 20.924], [-2.484, 9.482, 20.925], [3.082, 8.094, 21.823], [0.3, 2.526, 21.818], [-2.947, 4.383, 21.819], [-6.197, 6.241, 21.822], [1.689, 5.311, 21.82], [-1.557, 7.165, 21.824], [-4.804, 9.022, 21.823], [-0.163, 9.946, 21.822], [-3.413, 11.804, 21.82], [-4.345, 14.123, 22.728], [-7.124, 8.555, 22.732], [-2.016, 2.061, 22.728], [-1.093, 12.266, 22.725], [-5.732, 11.338, 22.727], [-0.63, 4.845, 22.727], [-3.878, 6.7, 22.73], [0.762, 7.629, 22.732], [-2.483, 9.483, 22.73], [-3.649, 15.513, 23.627], [-6.425, 9.945, 23.625], [-1.321, 3.453, 23.615], [-4.579, 5.309, 23.62], [-5.041, 12.73, 23.615], [0.063, 6.238, 23.625], [-3.181, 8.091, 23.632], [1.462, 9.018, 23.628], [-1.783, 10.873, 23.62]]}, "structure_relaxed_in_r2scan": {"lattice_angstrom": [[4.174, 8.349, 0.0], [-8.349, 8.349, 0.0], [-3.159, -2.345, 41.097]], "species": ["Zr", "Zr", "Zr", "Zr", "Zr", "Zr", "Zr", "Zr", "Zr", "B", "B", "B", "B", "B", "B", "B", "B", "B", "B", "B", "B", "B", "B", "B", "B", "B", "B", "Zr", "Zr", "Zr", "Zr", "Zr", "Zr", "Zr", "Zr", "Zr", "P", "P", "P", "P", "P", "P", "P", "In", "In", "In", "In", "In", "In", "P", "P", "P", "P", "P", "P", "In", "In", "In", "In", "In", "In", "P", "P", "P", "P", "P", "P", "In", "In", "In", "In", "In", "In", "P", "P", "P", "P", "P", "P", "In", "In", "In", "In", "In", "In", "P", "P", "P", "P", "P", "P", "In", "In", "In", "In", "In", "In", "P", "P", "P", "P", "P", "P", "In", "In", "In", "In", "In", "In", "P", "P", "P", "P", "P", "P", "In", "In", "In", "In", "In", "In", "P", "P", "P", "P", "P", "P", "In", "In", "In", "In", "In", "In", "In", "P", "P", "P", "P", "P", "P", "P", "Zr", "Zr", "Zr", "Zr", "Zr", "Zr", "Zr", "Zr", "Zr", "B", "B", "B", "B", "B", "B", "B", "B", "B", "B", "B", "B", "B", "B", "B", "B", "B", "B", "Zr", "Zr", "Zr", "Zr", "Zr", "Zr", "Zr", "Zr", "Zr", "B", "B", "B", "B", "B", "B", "B", "B", "B", "B", "B", "B", "B", "B", "B", "B", "B", "B", "Zr", "Zr", "Zr", "Zr", "Zr", "Zr", "Zr", "Zr", "Zr", "B", "B", "B", "B", "B", "B", "B", "B", "B", "B", "B", "B", "B", "B", "B", "B", "B", "B", "Zr", "Zr", "Zr", "Zr", "Zr", "Zr", "Zr", "Zr", "Zr", "B", "B", "B", "B", "B", "B", "B", "B", "B", "B", "B", "B", "B", "B", "B", "B", "B", "B"], "cartesian_positions_angstrom": [[-0.466, 5.337, -16.522], [-3.74, 7.196, -16.523], [-4.19, 14.615, -16.52], [-0.944, 12.771, -16.518], [0.914, 8.109, -16.518], [-5.58, 11.841, -16.509], [-6.974, 9.04, -16.509], [-1.861, 2.561, -16.51], [-2.346, 9.971, -16.51], [-2.779, 4.88, -15.62], [-1.428, 7.653, -15.62], [-0.015, 10.44, -15.608], [0.458, 3.034, -15.596], [-4.664, 9.498, -15.596], [-3.25, 12.294, -15.608], [3.22, 8.586, -15.608], [1.849, 5.803, -15.582], [-6.054, 6.728, -15.582], [-2.103, 6.266, -14.753], [1.199, 4.394, -14.726], [-5.403, 8.136, -14.727], [-0.75, 9.043, -14.749], [-3.456, 3.49, -14.749], [-0.254, 1.637, -14.742], [-2.546, 13.668, -14.728], [-3.951, 10.893, -14.741], [2.517, 7.213, -14.73], [-4.389, 5.768, -13.801], [0.183, 6.764, -13.8], [-4.812, 13.216, -13.774], [-3.566, 16.013, -13.776], [-6.277, 10.44, -13.747], [-1.598, 11.312, -13.786], [1.568, 9.569, -13.789], [-1.067, 3.977, -13.695], [-3.137, 8.553, -13.695], [-3.466, 3.578, -12.705], [-0.738, 8.954, -12.704], [-0.261, 1.606, -12.708], [-3.943, 10.926, -12.708], [-4.182, 14.614, -11.672], [-0.116, 5.419, -11.616], [-4.075, 7.11, -11.614], [-6.27, 10.434, -10.608], [1.405, 10.476, -10.166], [-1.413, 10.395, -10.159], [-6.198, 6.369, -10.336], [2.01, 6.154, -10.335], [-2.096, 6.262, -10.289], [-2.072, 12.564, -8.92], [-2.12, 4.174, -8.795], [2.067, 8.308, -8.92], [-2.06, 8.347, -8.792], [-6.242, 12.407, -8.881], [-6.287, 8.464, -8.88], [-0.021, 0.005, -7.417], [0.015, 4.121, -7.402], [0.029, 8.325, -7.334], [-0.032, 12.546, -7.334], [-4.195, 8.401, -7.402], [-4.16, 12.516, -7.418], [-0.009, 2.063, -5.896], [0.01, 6.217, -5.904], [-0.001, 10.436, -5.883], [-4.186, 6.305, -5.904], [-4.167, 10.46, -5.895], [-4.175, 14.61, -5.927], [-6.262, 6.262, -4.428], [-6.262, 10.436, -4.428], [2.087, 6.262, -4.428], [-2.087, 2.087, -4.428], [-2.087, 6.262, -4.428], [-2.087, 10.436, -4.428], [-6.262, 8.349, -2.952], [2.087, 4.174, -2.952], [2.087, 8.349, -2.952], [-2.087, 4.174, -2.952], [-2.087, 8.349, -2.952], [-2.087, 12.524, -2.952], [0.0, 12.524, -1.476], [-4.174, 8.349, -1.476], [-4.174, 12.524, -1.476], [0.0, 0.0, -1.476], [0.0, 4.174, -1.476], [0.0, 8.349, -1.476], [-4.174, 6.262, 0.0], [-4.174, 10.436, 0.0], [-4.174, 14.611, 0.0], [0.0, 2.087, 0.0], [0.0, 6.262, 0.0], [0.0, 10.436, 0.0], [-2.087, 2.087, 1.476], [-2.087, 6.262, 1.476], [-2.087, 10.436, 1.476], [-2.087, 14.611, 1.476], [-6.262, 10.436, 1.476], [2.087, 6.262, 1.476], [-2.087, 4.174, 2.952], [-2.087, 8.349, 2.952], [-2.087, 12.524, 2.952], [-6.262, 8.349, 2.952], [2.087, 4.174, 2.952], [2.087, 8.349, 2.952], [0.0, 0.0, 4.428], [0.0, 4.174, 4.428], [0.0, 8.349, 4.428], [-4.174, 4.174, 4.428], [-4.174, 8.349, 4.428], [-4.174, 12.524, 4.428], [-0.014, 2.081, 5.907], [-0.002, 6.259, 5.931], [-0.002, 10.443, 5.893], [-4.203, 6.26, 5.918], [-4.178, 10.438, 5.876], [-4.164, 14.62, 5.936], [-2.088, 14.625, 7.452], [-6.257, 10.374, 7.344], [2.091, 6.301, 7.417], [-2.106, 2.091, 7.386], [-2.113, 6.237, 7.388], [-2.096, 10.509, 7.34], [-2.199, 8.387, 8.769], [-6.158, 12.49, 8.794], [-2.134, 4.185, 8.899], [2.02, 8.369, 8.935], [-2.035, 12.547, 8.942], [-6.317, 8.345, 8.96], [0.066, 3.656, 10.124], [-4.199, 9.024, 10.217], [-0.181, 8.826, 10.25], [-4.132, 11.854, 10.212], [-0.069, 0.75, 10.295], [0.009, 11.789, 10.35], [0.111, 6.235, 11.662], [-3.651, 15.54, 12.546], [-4.606, 5.236, 12.541], [-3.109, 8.152, 12.563], [-5.006, 12.757, 12.6], [-6.401, 9.947, 12.605], [-1.331, 3.577, 12.599], [1.472, 8.906, 12.633], [0.506, 11.324, 13.619], [-5.494, 7.638, 13.631], [-0.386, 1.152, 13.623], [-4.054, 10.414, 13.649], [1.039, 3.894, 13.645], [-0.86, 8.565, 13.678], [-2.711, 13.226, 13.681], [-2.281, 5.796, 13.69], [2.414, 6.684, 13.706], [-1.785, 10.88, 14.595], [-3.632, 15.522, 14.61], [-4.569, 5.29, 14.618], [0.068, 6.247, 14.613], [-6.398, 9.955, 14.618], [-3.187, 8.111, 14.63], [-1.332, 3.473, 14.631], [-5.005, 12.723, 14.649], [1.468, 9.004, 14.648], [-3.875, 6.704, 15.468], [-1.084, 12.252, 15.478], [-2.477, 9.5, 15.478], [-0.63, 4.866, 15.476], [-2.02, 2.071, 15.48], [-7.109, 8.56, 15.482], [-4.321, 14.121, 15.488], [0.767, 7.619, 15.487], [-5.703, 11.338, 15.49], [0.302, 2.542, 16.376], [-6.177, 6.236, 16.389], [-4.788, 9.02, 16.377], [-2.947, 4.38, 16.38], [-0.155, 9.945, 16.389], [-1.561, 7.179, 16.392], [3.091, 8.102, 16.383], [1.696, 5.31, 16.394], [-3.396, 11.802, 16.397], [-5.722, 11.341, 17.31], [-4.326, 14.124, 17.31], [0.768, 7.63, 17.315], [-2.479, 9.485, 17.314], [-7.112, 8.56, 17.304], [-2.015, 2.07, 17.306], [-1.081, 12.268, 17.314], [-0.628, 4.852, 17.311], [-3.869, 6.702, 17.307], [-5.026, 12.733, 18.211], [-3.634, 15.518, 18.21], [1.462, 9.026, 18.214], [-1.779, 10.877, 18.215], [-6.418, 9.95, 18.209], [-1.321, 3.46, 18.211], [-4.562, 5.311, 18.214], [0.071, 6.241, 18.211], [-3.171, 8.092, 18.214], [2.393, 6.705, 19.117], [-0.391, 1.14, 19.111], [0.536, 11.343, 19.116], [-2.707, 13.196, 19.118], [0.999, 3.924, 19.116], [-2.246, 5.778, 19.118], [-5.491, 7.632, 19.113], [-0.856, 8.557, 19.118], [-4.1, 10.411, 19.119], [-5.029, 12.733, 20.03], [-3.638, 15.52, 20.028], [1.466, 9.024, 20.031], [-1.78, 10.876, 20.032], [-6.421, 9.95, 20.027], [-1.32, 3.457, 20.03], [-4.564, 5.314, 20.031], [0.072, 6.242, 20.031], [-3.175, 8.094, 20.032], [-4.333, 14.129, 20.933], [-7.116, 8.559, 20.932], [-2.014, 2.064, 20.934], [-1.086, 12.27, 20.934], [-5.726, 11.339, 20.931], [-0.623, 4.851, 20.932], [-3.87, 6.706, 20.935], [0.77, 7.632, 20.934], [-2.478, 9.485, 20.934], [3.088, 8.096, 21.847], [0.305, 2.532, 21.851], [-2.941, 4.385, 21.848], [-6.19, 6.241, 21.852], [1.696, 5.31, 21.849], [-1.552, 7.167, 21.848], [-4.796, 9.024, 21.849], [-0.158, 9.951, 21.854], [-3.408, 11.806, 21.849], [-4.335, 14.126, 22.756], [-7.119, 8.559, 22.753], [-2.014, 2.066, 22.757], [-1.088, 12.271, 22.753], [-5.728, 11.341, 22.754], [-0.622, 4.849, 22.755], [-3.87, 6.704, 22.755], [0.771, 7.632, 22.754], [-2.479, 9.488, 22.756], [-3.64, 15.521, 23.661], [-6.422, 9.944, 23.657], [-1.315, 3.456, 23.654], [-4.57, 5.317, 23.652], [-5.032, 12.733, 23.654], [0.073, 6.248, 23.657], [-3.175, 8.097, 23.663], [1.468, 9.019, 23.661], [-1.779, 10.875, 23.652]]}}, {"contact_face": "(0001)", "contact_strains_percent": [3.6, -3.2], "area_angstrom2": 104.6, "formula": "B96In49P56Zr60", "electron_barrier_eV": 0.19, "hole_barrier_eV": 1.14, "interface_energy_J_per_m2": 1.39, "k_mesh": [4, 2, 1], "largest_force_eV_per_angstrom": 0.066, "relaxation_settled": true, "thickest_mixed_layer_angstrom": 0.0, "contact_atoms": 156, "contact_atoms_over_3.6_angstrom_from_the_semiconductors": 132, "structure_from_the_learned_potential": {"lattice_angstrom": [[4.174, 8.349, 0.0], [-8.349, 8.349, 0.0], [-1.888, -2.338, 41.8]], "species": ["B", "B", "B", "B", "B", "B", "B", "B", "B", "B", "B", "B", "B", "B", "B", "B", "B", "B", "B", "B", "B", "B", "B", "B", "Zr", "Zr", "Zr", "Zr", "Zr", "Zr", "Zr", "Zr", "Zr", "Zr", "Zr", "Zr", "P", "P", "P", "P", "P", "P", "P", "P", "In", "In", "In", "In", "In", "In", "P", "P", "P", "P", "P", "P", "In", "In", "In", "In", "In", "In", "P", "P", "P", "P", "P", "P", "In", "In", "In", "In", "In", "In", "P", "P", "P", "P", "P", "P", "In", "In", "In", "In", "In", "In", "P", "P", "P", "P", "P", "P", "In", "In", "In", "In", "In", "In", "P", "P", "P", "P", "P", "P", "In", "In", "In", "In", "In", "In", "P", "P", "P", "P", "P", "P", "In", "In", "In", "In", "In", "In", "P", "P", "P", "P", "P", "P", "In", "In", "In", "In", "In", "In", "In", "P", "P", "P", "P", "P", "P", "Zr", "Zr", "Zr", "Zr", "Zr", "Zr", "Zr", "Zr", "Zr", "Zr", "Zr", "Zr", "B", "B", "B", "B", "B", "B", "B", "B", "B", "B", "B", "B", "B", "B", "B", "B", "B", "B", "B", "B", "B", "B", "B", "B", "Zr", "Zr", "Zr", "Zr", "Zr", "Zr", "Zr", "Zr", "Zr", "Zr", "Zr", "Zr", "B", "B", "B", "B", "B", "B", "B", "B", "B", "B", "B", "B", "B", "B", "B", "B", "B", "B", "B", "B", "B", "B", "B", "B", "Zr", "Zr", "Zr", "Zr", "Zr", "Zr", "Zr", "Zr", "Zr", "Zr", "Zr", "Zr", "B", "B", "B", "B", "B", "B", "B", "B", "B", "B", "B", "B", "B", "B", "B", "B", "B", "B", "B", "B", "B", "B", "B", "B", "Zr", "Zr", "Zr", "Zr", "Zr", "Zr", "Zr", "Zr", "Zr", "Zr", "Zr", "Zr"], "cartesian_positions_angstrom": [[-4.401, 7.108, -15.603], [0.023, 11.73, -15.599], [-0.904, 1.545, -15.598], [-4.502, 8.95, -15.597], [-2.748, 6.168, -15.594], [-6.13, 9.875, -15.59], [-2.652, 4.309, -15.591], [-3.115, 11.739, -15.583], [-5.899, 6.186, -15.583], [-1.616, 12.656, -15.584], [0.13, 9.897, -15.582], [-1.009, 3.397, -15.586], [-7.625, 8.965, -15.583], [-6.229, 11.765, -15.575], [0.489, 4.34, -15.572], [1.766, 8.969, -15.573], [-1.247, 7.093, -15.571], [-1.362, 8.971, -15.567], [-3.003, 9.886, -15.566], [0.381, 6.178, -15.563], [-3.354, 15.461, -15.561], [-4.853, 14.53, -15.559], [-4.741, 12.675, -15.555], [1.872, 7.105, -15.552], [-4.268, 5.238, -13.942], [-2.899, 8.009, -13.919], [0.631, 2.489, -13.913], [-1.128, 5.228, -13.876], [-3.234, 13.584, -13.874], [3.395, 8.078, -13.861], [-4.643, 10.761, -13.859], [0.237, 8.079, -13.85], [1.658, 10.808, -13.864], [-5.979, 8.017, -13.831], [-1.497, 10.85, -13.818], [1.994, 5.277, -13.77], [-3.296, 11.83, -12.012], [-0.661, 1.674, -11.978], [0.319, 12.06, -11.943], [-4.322, 14.921, -11.879], [0.098, 6.338, -11.846], [-4.064, 9.016, -11.81], [0.045, 9.855, -11.769], [-4.28, 6.812, -11.77], [-6.318, 10.715, -11.106], [-2.05, 6.258, -10.339], [-2.101, 10.422, -10.258], [2.087, 6.231, -10.213], [-2.27, 14.699, -10.245], [2.015, 10.28, -10.014], [-6.359, 8.613, -9.069], [-6.214, 12.359, -9.012], [-2.075, 4.177, -8.84], [-2.009, 12.577, -8.829], [-2.091, 8.32, -8.804], [2.058, 8.208, -8.635], [0.101, -0.002, -7.369], [0.085, 4.119, -7.436], [-0.068, 8.309, -7.258], [0.024, 12.592, -7.311], [-4.315, 8.394, -7.496], [-4.167, 12.492, -7.424], [0.006, 2.08, -5.906], [0.0, 6.18, -5.9], [-0.002, 10.459, -5.9], [-4.181, 6.351, -5.921], [-4.177, 10.423, -5.934], [-4.165, 14.582, -5.932], [-6.262, 6.262, -4.428], [-6.262, 10.436, -4.428], [2.087, 6.262, -4.428], [-2.087, 2.087, -4.428], [-2.087, 6.262, -4.428], [-2.087, 10.436, -4.428], [-6.262, 8.349, -2.952], [2.087, 4.174, -2.952], [2.087, 8.349, -2.952], [-2.087, 4.174, -2.952], [-2.087, 8.349, -2.952], [-2.087, 12.524, -2.952], [0.0, 12.524, -1.476], [-4.174, 8.349, -1.476], [-4.174, 12.524, -1.476], [0.0, 0.0, -1.476], [0.0, 4.174, -1.476], [0.0, 8.349, -1.476], [-4.174, 6.262, 0.0], [-4.174, 10.436, 0.0], [-4.174, 14.611, 0.0], [0.0, 2.087, 0.0], [0.0, 6.262, 0.0], [0.0, 10.436, 0.0], [-2.087, 2.087, 1.476], [-2.087, 6.262, 1.476], [-2.087, 10.436, 1.476], [-2.087, 14.611, 1.476], [-6.262, 10.436, 1.476], [2.087, 6.262, 1.476], [-2.087, 4.174, 2.952], [-2.087, 8.349, 2.952], [-2.087, 12.524, 2.952], [-6.262, 8.349, 2.952], [2.087, 4.174, 2.952], [2.087, 8.349, 2.952], [0.0, 0.0, 4.428], [0.0, 4.174, 4.428], [0.0, 8.349, 4.428], [-4.174, 4.174, 4.428], [-4.174, 8.349, 4.428], [-4.174, 12.524, 4.428], [0.032, 2.084, 5.914], [0.019, 6.246, 5.907], [-0.041, 10.468, 5.923], [-4.154, 6.243, 5.919], [-4.232, 10.434, 5.906], [-4.22, 14.613, 5.918], [-2.107, 14.62, 7.33], [-6.285, 10.459, 7.479], [2.043, 6.134, 7.46], [-2.077, 2.092, 7.307], [-2.047, 6.279, 7.372], [-2.168, 10.513, 7.376], [-5.727, 12.467, 8.868], [-2.132, 8.399, 8.77], [1.928, 8.369, 8.752], [-1.875, 4.151, 8.842], [-6.275, 8.275, 8.884], [-2.15, 12.614, 8.921], [-4.085, 4.246, 10.061], [4.006, 8.153, 10.104], [-0.112, 8.527, 10.268], [-4.139, 8.338, 10.302], [1.894, 4.008, 11.239], [-1.187, 4.161, 11.303], [-2.9, 12.85, 11.345], [-3.56, 6.298, 11.768], [-0.246, 10.585, 11.806], [-4.945, 14.703, 11.84], [-3.944, 10.322, 11.887], [-0.054, 6.598, 11.894], [0.483, 1.3, 11.982], [-0.236, 8.489, 13.763], [-2.022, 11.214, 13.779], [1.53, 5.713, 13.789], [-3.413, 8.453, 13.786], [2.958, 8.454, 13.793], [-1.667, 5.733, 13.798], [0.1, 2.969, 13.836], [1.16, 11.278, 13.848], [-6.506, 8.475, 13.857], [-4.823, 5.664, 13.868], [-5.152, 11.259, 13.916], [-3.693, 14.017, 13.949], [1.27, 9.408, 15.507], [1.369, 7.559, 15.51], [-1.869, 9.391, 15.514], [-1.76, 7.552, 15.514], [-0.125, 6.635, 15.523], [-1.406, 1.987, 15.526], [-0.371, 10.324, 15.526], [-0.021, 4.795, 15.535], [-0.477, 12.163, 15.543], [-3.264, 6.616, 15.542], [-3.16, 4.765, 15.543], [-4.99, 9.393, 15.553], [-3.499, 10.312, 15.552], [3.002, 6.629, 15.554], [-4.878, 7.528, 15.554], [-1.514, 3.861, 15.548], [0.22, 1.065, 15.554], [-3.846, 15.899, 15.564], [-6.64, 10.331, 15.567], [1.602, 3.861, 15.566], [-5.242, 13.117, 15.576], [-3.608, 12.162, 15.579], [-6.382, 6.615, 15.58], [-2.106, 13.071, 15.581], [-5.119, 11.252, 17.339], [-3.372, 8.47, 17.319], [-1.637, 5.7, 17.318], [0.096, 2.917, 17.326], [-6.508, 8.476, 17.331], [-4.763, 5.685, 17.331], [1.145, 11.255, 17.314], [2.878, 8.482, 17.313], [-3.729, 14.04, 17.342], [-1.982, 11.243, 17.328], [-0.246, 8.477, 17.306], [1.486, 5.706, 17.324], [-3.603, 12.184, 19.108], [-1.863, 9.4, 19.103], [-0.126, 6.626, 19.101], [1.612, 3.841, 19.105], [-4.995, 9.401, 19.107], [-3.254, 6.621, 19.104], [-1.518, 3.841, 19.101], [0.22, 1.056, 19.104], [-6.386, 6.621, 19.107], [-0.471, 12.184, 19.104], [1.265, 9.405, 19.1], [3.003, 6.625, 19.105], [-3.498, 10.326, 19.108], [-1.757, 7.547, 19.102], [-0.021, 4.766, 19.102], [-6.631, 10.33, 19.108], [-4.888, 7.546, 19.106], [-3.148, 4.761, 19.103], [-1.412, 1.982, 19.102], [-3.848, 15.899, 19.107], [-2.106, 13.108, 19.107], [-0.365, 10.326, 19.102], [1.372, 7.551, 19.102], [-5.24, 13.113, 19.108], [-5.117, 11.259, 20.885], [-3.375, 8.475, 20.884], [-1.636, 5.694, 20.883], [0.101, 2.912, 20.883], [-6.508, 8.476, 20.886], [-4.766, 5.692, 20.883], [1.148, 11.259, 20.883], [2.885, 8.478, 20.885], [-3.725, 14.042, 20.883], [-1.984, 11.257, 20.884], [-0.244, 8.476, 20.884], [1.492, 5.695, 20.883], [-3.604, 12.188, 22.663], [-1.864, 9.404, 22.662], [-0.124, 6.622, 22.665], [1.614, 3.84, 22.666], [-4.995, 9.406, 22.664], [-3.253, 6.621, 22.664], [-1.514, 3.841, 22.665], [0.224, 1.06, 22.665], [-6.386, 6.621, 22.662], [-0.47, 12.188, 22.663], [1.269, 9.407, 22.663], [3.006, 6.623, 22.664], [-3.499, 10.33, 22.664], [-1.757, 7.546, 22.663], [-0.018, 4.766, 22.666], [-6.629, 10.333, 22.666], [-4.889, 7.547, 22.664], [-3.147, 4.765, 22.665], [-1.407, 1.984, 22.665], [-3.845, 15.896, 22.664], [-2.106, 13.113, 22.662], [-0.364, 10.331, 22.663], [1.374, 7.547, 22.664], [-5.238, 13.115, 22.664], [-5.121, 11.263, 24.449], [-3.377, 8.473, 24.446], [-1.632, 5.694, 24.454], [0.106, 2.918, 24.457], [-6.506, 8.478, 24.444], [-4.764, 5.695, 24.446], [1.154, 11.262, 24.445], [2.89, 8.482, 24.441], [-3.727, 14.042, 24.445], [-1.986, 11.258, 24.439], [-0.244, 8.476, 24.439], [1.494, 5.693, 24.452]]}, "structure_relaxed_in_r2scan": {"lattice_angstrom": [[4.174, 8.349, 0.0], [-8.349, 8.349, 0.0], [-1.9, -2.35, 41.811]], "species": ["B", "B", "B", "B", "B", "B", "B", "B", "B", "B", "B", "B", "B", "B", "B", "B", "B", "B", "B", "B", "B", "B", "B", "B", "Zr", "Zr", "Zr", "Zr", "Zr", "Zr", "Zr", "Zr", "Zr", "Zr", "Zr", "Zr", "P", "P", "P", "P", "P", "P", "P", "P", "In", "In", "In", "In", "In", "In", "P", "P", "P", "P", "P", "P", "In", "In", "In", "In", "In", "In", "P", "P", "P", "P", "P", "P", "In", "In", "In", "In", "In", "In", "P", "P", "P", "P", "P", "P", "In", "In", "In", "In", "In", "In", "P", "P", "P", "P", "P", "P", "In", "In", "In", "In", "In", "In", "P", "P", "P", "P", "P", "P", "In", "In", "In", "In", "In", "In", "P", "P", "P", "P", "P", "P", "In", "In", "In", "In", "In", "In", "P", "P", "P", "P", "P", "P", "In", "In", "In", "In", "In", "In", "In", "P", "P", "P", "P", "P", "P", "Zr", "Zr", "Zr", "Zr", "Zr", "Zr", "Zr", "Zr", "Zr", "Zr", "Zr", "Zr", "B", "B", "B", "B", "B", "B", "B", "B", "B", "B", "B", "B", "B", "B", "B", "B", "B", "B", "B", "B", "B", "B", "B", "B", "Zr", "Zr", "Zr", "Zr", "Zr", "Zr", "Zr", "Zr", "Zr", "Zr", "Zr", "Zr", "B", "B", "B", "B", "B", "B", "B", "B", "B", "B", "B", "B", "B", "B", "B", "B", "B", "B", "B", "B", "B", "B", "B", "B", "Zr", "Zr", "Zr", "Zr", "Zr", "Zr", "Zr", "Zr", "Zr", "Zr", "Zr", "Zr", "B", "B", "B", "B", "B", "B", "B", "B", "B", "B", "B", "B", "B", "B", "B", "B", "B", "B", "B", "B", "B", "B", "B", "B", "Zr", "Zr", "Zr", "Zr", "Zr", "Zr", "Zr", "Zr", "Zr", "Zr", "Zr", "Zr"], "cartesian_positions_angstrom": [[-4.393, 7.121, -15.602], [0.03, 11.734, -15.604], [-0.897, 1.564, -15.603], [-4.494, 8.954, -15.596], [-2.74, 6.181, -15.599], [-6.118, 9.884, -15.592], [-2.643, 4.321, -15.603], [-3.106, 11.747, -15.586], [-5.891, 6.197, -15.586], [-1.611, 12.67, -15.595], [0.136, 9.913, -15.589], [-0.999, 3.408, -15.597], [-7.617, 8.974, -15.591], [-6.216, 11.776, -15.582], [0.501, 4.353, -15.575], [1.777, 8.985, -15.589], [-1.239, 7.108, -15.578], [-1.35, 8.978, -15.575], [-2.991, 9.893, -15.574], [0.389, 6.185, -15.57], [-3.348, 15.476, -15.57], [-4.84, 14.544, -15.57], [-4.73, 12.688, -15.567], [1.883, 7.116, -15.565], [-4.25, 5.229, -13.941], [-2.9, 8.025, -13.894], [0.64, 2.505, -13.917], [-1.113, 5.249, -13.865], [-3.233, 13.595, -13.862], [3.389, 8.106, -13.868], [-4.624, 10.768, -13.865], [0.262, 8.082, -13.865], [1.668, 10.821, -13.862], [-5.978, 8.017, -13.802], [-1.493, 10.874, -13.805], [2.006, 5.303, -13.78], [-3.286, 11.847, -11.979], [-0.622, 1.724, -11.955], [0.298, 12.043, -11.912], [-4.361, 14.952, -11.896], [0.108, 6.334, -11.859], [-4.146, 8.99, -11.793], [0.029, 9.786, -11.8], [-4.281, 6.779, -11.798], [-6.293, 10.788, -11.114], [-2.048, 6.208, -10.37], [-2.094, 10.389, -10.271], [2.08, 6.241, -10.213], [-2.289, 14.664, -10.266], [1.99, 10.296, -10.032], [-6.363, 8.583, -9.07], [-6.211, 12.376, -8.984], [-2.071, 4.164, -8.808], [-2.007, 12.551, -8.825], [-2.106, 8.288, -8.824], [2.048, 8.224, -8.641], [0.099, -0.015, -7.376], [0.086, 4.112, -7.419], [-0.079, 8.303, -7.271], [0.022, 12.59, -7.304], [-4.322, 8.379, -7.506], [-4.154, 12.488, -7.414], [0.005, 2.067, -5.896], [-0.0, 6.182, -5.888], [-0.004, 10.45, -5.894], [-4.181, 6.348, -5.905], [-4.178, 10.413, -5.926], [-4.169, 14.581, -5.918], [-6.262, 6.262, -4.428], [-6.262, 10.436, -4.428], [2.087, 6.262, -4.428], [-2.087, 2.087, -4.428], [-2.087, 6.262, -4.428], [-2.087, 10.436, -4.428], [-6.262, 8.349, -2.952], [2.087, 4.174, -2.952], [2.087, 8.349, -2.952], [-2.087, 4.174, -2.952], [-2.087, 8.349, -2.952], [-2.087, 12.524, -2.952], [0.0, 12.524, -1.476], [-4.174, 8.349, -1.476], [-4.174, 12.524, -1.476], [0.0, 0.0, -1.476], [0.0, 4.174, -1.476], [0.0, 8.349, -1.476], [-4.174, 6.262, 0.0], [-4.174, 10.436, 0.0], [-4.174, 14.611, 0.0], [0.0, 2.087, 0.0], [0.0, 6.262, 0.0], [0.0, 10.436, 0.0], [-2.087, 2.087, 1.476], [-2.087, 6.262, 1.476], [-2.087, 10.436, 1.476], [-2.087, 14.611, 1.476], [-6.262, 10.436, 1.476], [2.087, 6.262, 1.476], [-2.087, 4.174, 2.952], [-2.087, 8.349, 2.952], [-2.087, 12.524, 2.952], [-6.262, 8.349, 2.952], [2.087, 4.174, 2.952], [2.087, 8.349, 2.952], [0.0, 0.0, 4.428], [0.0, 4.174, 4.428], [0.0, 8.349, 4.428], [-4.174, 4.174, 4.428], [-4.174, 8.349, 4.428], [-4.174, 12.524, 4.428], [0.032, 2.086, 5.902], [0.024, 6.246, 5.898], [-0.038, 10.466, 5.915], [-4.143, 6.244, 5.905], [-4.226, 10.436, 5.894], [-4.227, 14.61, 5.912], [-2.095, 14.607, 7.305], [-6.28, 10.472, 7.471], [2.039, 6.108, 7.478], [-2.076, 2.098, 7.31], [-2.039, 6.267, 7.377], [-2.16, 10.511, 7.372], [-5.695, 12.45, 8.894], [-2.125, 8.398, 8.756], [1.939, 8.36, 8.729], [-1.845, 4.15, 8.86], [-6.265, 8.27, 8.833], [-2.125, 12.612, 8.91], [-4.064, 4.245, 10.055], [4.034, 8.142, 10.053], [-0.096, 8.529, 10.257], [-4.149, 8.35, 10.275], [1.912, 3.85, 11.273], [-1.122, 4.119, 11.322], [-2.88, 12.874, 11.341], [-3.589, 6.322, 11.766], [-0.203, 10.591, 11.791], [-4.924, 14.741, 11.841], [-3.968, 10.313, 11.867], [-0.068, 6.632, 11.883], [0.421, 1.302, 11.944], [-0.257, 8.502, 13.773], [-2.026, 11.23, 13.793], [1.521, 5.708, 13.792], [-3.405, 8.458, 13.787], [2.937, 8.471, 13.795], [-1.654, 5.734, 13.803], [0.104, 2.948, 13.84], [1.161, 11.265, 13.857], [-6.52, 8.482, 13.816], [-4.815, 5.675, 13.863], [-5.129, 11.268, 13.923], [-3.7, 14.03, 13.938], [1.267, 9.412, 15.529], [1.366, 7.566, 15.518], [-1.869, 9.398, 15.525], [-1.76, 7.553, 15.527], [-0.128, 6.637, 15.534], [-1.412, 1.992, 15.54], [-0.371, 10.333, 15.538], [-0.022, 4.796, 15.536], [-0.476, 12.168, 15.546], [-3.26, 6.614, 15.551], [-3.154, 4.768, 15.543], [-4.991, 9.389, 15.556], [-3.498, 10.319, 15.559], [2.997, 6.634, 15.564], [-4.88, 7.536, 15.552], [-1.515, 3.863, 15.559], [0.218, 1.062, 15.553], [-3.847, 15.905, 15.555], [-6.638, 10.331, 15.568], [1.603, 3.862, 15.574], [-5.25, 13.125, 15.575], [-3.602, 12.17, 15.587], [-6.377, 6.62, 15.586], [-2.103, 13.081, 15.586], [-5.122, 11.256, 17.341], [-3.376, 8.473, 17.326], [-1.637, 5.7, 17.322], [0.098, 2.919, 17.33], [-6.511, 8.478, 17.336], [-4.765, 5.69, 17.338], [1.144, 11.259, 17.322], [2.884, 8.482, 17.323], [-3.726, 14.04, 17.346], [-1.985, 11.25, 17.333], [-0.249, 8.48, 17.314], [1.488, 5.705, 17.333], [-3.604, 12.186, 19.111], [-1.864, 9.402, 19.106], [-0.126, 6.626, 19.106], [1.611, 3.842, 19.109], [-4.995, 9.403, 19.112], [-3.256, 6.622, 19.107], [-1.519, 3.842, 19.107], [0.219, 1.058, 19.104], [-6.387, 6.621, 19.114], [-0.472, 12.185, 19.108], [1.264, 9.407, 19.104], [3.002, 6.625, 19.111], [-3.5, 10.33, 19.108], [-1.758, 7.55, 19.105], [-0.022, 4.769, 19.105], [-6.631, 10.332, 19.112], [-4.888, 7.547, 19.104], [-3.148, 4.765, 19.106], [-1.412, 1.985, 19.107], [-3.849, 15.901, 19.108], [-2.108, 13.112, 19.11], [-0.365, 10.33, 19.105], [1.37, 7.553, 19.103], [-5.242, 13.116, 19.111], [-5.118, 11.259, 20.891], [-3.378, 8.476, 20.888], [-1.639, 5.695, 20.886], [0.101, 2.912, 20.889], [-6.51, 8.477, 20.893], [-4.769, 5.694, 20.888], [1.146, 11.26, 20.888], [2.886, 8.478, 20.89], [-3.726, 14.043, 20.889], [-1.985, 11.259, 20.889], [-0.247, 8.478, 20.886], [1.492, 5.696, 20.89], [-3.606, 12.188, 22.669], [-1.864, 9.403, 22.668], [-0.126, 6.622, 22.668], [1.613, 3.84, 22.67], [-4.996, 9.405, 22.672], [-3.255, 6.62, 22.669], [-1.516, 3.84, 22.673], [0.224, 1.058, 22.669], [-6.386, 6.62, 22.67], [-0.473, 12.188, 22.67], [1.268, 9.406, 22.667], [3.004, 6.624, 22.67], [-3.5, 10.33, 22.668], [-1.76, 7.548, 22.668], [-0.019, 4.768, 22.669], [-6.63, 10.333, 22.671], [-4.89, 7.546, 22.667], [-3.149, 4.767, 22.671], [-1.411, 1.986, 22.669], [-3.847, 15.898, 22.669], [-2.107, 13.115, 22.672], [-0.367, 10.333, 22.668], [1.372, 7.55, 22.668], [-5.239, 13.116, 22.671], [-5.122, 11.261, 24.451], [-3.38, 8.474, 24.444], [-1.637, 5.693, 24.454], [0.103, 2.917, 24.453], [-6.509, 8.475, 24.45], [-4.767, 5.69, 24.448], [1.152, 11.26, 24.447], [2.888, 8.483, 24.442], [-3.727, 14.041, 24.446], [-1.987, 11.259, 24.444], [-0.248, 8.477, 24.441], [1.495, 5.694, 24.449]]}}, {"contact_face": "(10-11)", "contact_strains_percent": [4.0, -1.8], "area_angstrom2": 87.1, "formula": "B70In40P46Zr37", "electron_barrier_eV": 0.32, "hole_barrier_eV": 1.02, "interface_energy_J_per_m2": 1.71, "rough_electron_barriers_at_the_semiconductors_upper_and_lower_faces_from_the_field_in_its_middle_eV": [-0.02, 0.65], "k_mesh": [4, 4, 1], "largest_force_eV_per_angstrom": 0.104, "relaxation_settled": true, "thickest_mixed_layer_angstrom": 0.7, "contact_atoms": 107, "contact_atoms_over_3.6_angstrom_from_the_semiconductors": 65, "structure_from_the_learned_potential": {"lattice_angstrom": [[4.174, 8.349, 0.0], [-8.349, 4.174, 0.0], [-4.59, -2.388, 38.226]], "species": ["B", "B", "B", "B", "B", "B", "Zr", "Zr", "Zr", "Zr", "Zr", "Zr", "B", "B", "B", "B", "B", "B", "B", "B", "B", "B", "B", "B", "Zr", "Zr", "Zr", "Zr", "Zr", "Zr", "B", "B", "B", "B", "P", "P", "P", "P", "P", "In", "In", "In", "In", "In", "P", "P", "P", "P", "P", "In", "In", "In", "In", "In", "P", "P", "P", "P", "P", "In", "In", "In", "In", "In", "P", "P", "P", "P", "P", "In", "In", "In", "In", "In", "P", "P", "P", "P", "P", "In", "In", "In", "In", "In", "P", "P", "P", "P", "P", "In", "In", "In", "In", "In", "P", "P", "P", "P", "P", "In", "In", "In", "In", "In", "P", "P", "P", "P", "P", "In", "In", "In", "In", "In", "P", "Zr", "P", "P", "P", "P", "P", "B", "B", "B", "B", "B", "B", "Zr", "Zr", "Zr", "Zr", "Zr", "Zr", "B", "B", "B", "B", "B", "B", "B", "B", "B", "B", "B", "B", "Zr", "Zr", "Zr", "Zr", "Zr", "Zr", "B", "B", "B", "B", "B", "B", "B", "B", "B", "B", "B", "B", "Zr", "Zr", "Zr", "Zr", "Zr", "Zr", "B", "B", "B", "B", "B", "B", "B", "B", "B", "B", "B", "B", "Zr", "Zr", "Zr", "Zr", "Zr", "Zr", "B", "B", "B", "B", "B", "B"], "cartesian_positions_angstrom": [[2.529, 6.354, -16.017], [-0.939, 2.88, -16.024], [-6.507, 5.664, -16.018], [-3.725, 4.276, -16.02], [-0.255, 7.745, -16.002], [-3.022, 9.15, -15.998], [2.059, 8.888, -15.691], [-4.204, 6.796, -15.691], [-0.72, 10.276, -15.685], [-1.426, 5.415, -15.688], [-3.509, 11.67, -15.677], [1.365, 4.028, -15.682], [-2.571, 3.07, -15.331], [-5.378, 4.452, -15.308], [0.882, 6.545, -15.303], [-4.674, 9.336, -15.297], [0.191, 1.678, -15.302], [-1.895, 7.933, -15.293], [-3.125, 2.111, -13.928], [-5.126, 8.298, -13.892], [-0.253, 0.653, -13.868], [0.297, 5.523, -13.87], [-2.426, 6.912, -13.84], [-5.89, 3.431, -13.836], [2.644, 6.601, -13.506], [-6.347, 5.888, -13.516], [-3.604, 4.538, -13.51], [-0.818, 3.159, -13.524], [-2.872, 9.415, -13.457], [-0.156, 7.926, -13.423], [-0.541, 10.643, -13.249], [-4.037, 7.153, -13.205], [-3.334, 12.011, -13.164], [-1.305, 5.708, -13.165], [2.216, 9.238, -12.875], [1.514, 4.312, -12.902], [-3.971, 11.014, -11.603], [-0.637, 9.693, -11.632], [-4.433, 6.156, -11.585], [-1.818, 6.093, -10.762], [1.822, 6.463, -10.493], [-1.364, 2.003, -10.315], [-6.711, 6.308, -10.249], [-2.236, 10.382, -9.852], [-2.019, 4.163, -9.006], [2.051, 4.316, -8.942], [2.108, 8.392, -8.817], [-2.137, 8.069, -8.867], [-6.242, 4.251, -8.71], [-0.04, 8.364, -7.403], [-4.063, 4.185, -7.416], [-4.238, 8.273, -7.42], [-0.015, -0.018, -7.277], [-0.001, 4.239, -7.416], [-4.169, 2.099, -5.921], [-4.174, 6.234, -5.892], [-4.174, 10.366, -5.903], [-0.002, 2.138, -5.907], [0.001, 6.286, -5.899], [2.087, 6.262, -4.428], [-2.087, 2.087, -4.428], [-2.087, 6.262, -4.428], [-2.087, 10.436, -4.428], [-6.262, 6.262, -4.428], [2.087, 8.349, -2.952], [-2.087, 4.174, -2.952], [-2.087, 8.349, -2.952], [-6.262, 4.174, -2.952], [2.087, 4.174, -2.952], [-4.174, 8.349, -1.476], [0.0, 0.0, -1.476], [0.0, 4.174, -1.476], [0.0, 8.349, -1.476], [-4.174, 4.174, -1.476], [-4.174, 10.436, 0.0], [0.0, 2.087, 0.0], [0.0, 6.262, 0.0], [-4.174, 2.087, 0.0], [-4.174, 6.262, 0.0], [-2.087, 6.262, 1.476], [-2.087, 10.436, 1.476], [-6.262, 6.262, 1.476], [2.087, 6.262, 1.476], [-2.087, 2.087, 1.476], [-2.087, 8.349, 2.952], [-6.262, 4.174, 2.952], [2.087, 4.174, 2.952], [2.087, 8.349, 2.952], [-2.087, 4.174, 2.952], [0.0, 4.174, 4.428], [0.0, 8.349, 4.428], [-4.174, 4.174, 4.428], [-4.174, 8.349, 4.428], [0.0, 0.0, 4.428], [0.012, 6.262, 5.915], [-4.141, 2.077, 5.901], [-4.112, 6.277, 5.898], [-4.217, 10.427, 5.965], [-0.063, 2.085, 5.914], [-6.256, 6.321, 7.24], [2.024, 6.262, 7.481], [-2.123, 2.135, 7.474], [-2.036, 6.226, 7.413], [-2.055, 10.341, 7.325], [-6.006, 4.195, 8.637], [1.843, 4.076, 8.893], [-2.084, 8.308, 8.906], [-2.1, 4.229, 8.972], [1.895, 8.386, 8.965], [-8.213, 4.139, 9.681], [-4.326, 8.356, 10.102], [-4.23, 4.393, 10.52], [-0.138, 3.989, 10.699], [-0.903, 8.713, 11.17], [-4.295, 10.485, 11.546], [2.079, 8.515, 11.723], [-2.162, 10.95, 11.784], [0.762, 6.162, 11.921], [-2.809, 2.652, 11.926], [0.305, 1.342, 11.956], [-4.162, 6.749, 12.369], [-3.242, 1.665, 13.569], [-0.38, 0.309, 13.583], [0.296, 5.205, 13.577], [-2.525, 6.627, 13.593], [-6.011, 3.064, 13.615], [-5.244, 7.954, 13.66], [-2.953, 9.182, 13.794], [-0.867, 2.914, 13.796], [-3.644, 4.322, 13.841], [2.651, 6.334, 13.873], [-6.37, 5.709, 13.903], [-0.188, 7.736, 13.908], [-1.372, 5.395, 14.168], [1.447, 3.989, 14.19], [2.134, 8.863, 14.226], [-0.653, 10.255, 14.29], [-3.431, 11.689, 14.323], [-4.114, 6.823, 14.458], [-1.87, 4.365, 15.661], [0.919, 2.971, 15.673], [1.622, 7.836, 15.682], [-1.174, 9.229, 15.696], [-3.947, 10.627, 15.703], [-4.652, 5.72, 15.737], [-3.034, 2.014, 16.052], [0.44, 5.495, 16.052], [-5.813, 3.407, 16.063], [-0.257, 0.636, 16.062], [-2.335, 6.886, 16.071], [-5.13, 8.284, 16.084], [-0.727, 3.163, 16.369], [-2.811, 9.427, 16.397], [-3.505, 4.537, 16.404], [-0.032, 8.023, 16.403], [2.754, 6.634, 16.406], [-6.3, 5.936, 16.412], [-4.015, 3.522, 17.859], [-0.537, 7.006, 17.863], [-6.806, 4.918, 17.862], [-3.322, 8.399, 17.859], [-1.237, 2.14, 17.851], [2.241, 5.62, 17.865], [-3.799, 10.926, 18.228], [-4.493, 6.055, 18.237], [1.767, 8.145, 18.221], [1.066, 3.274, 18.22], [-1.014, 9.534, 18.224], [-1.708, 4.662, 18.217], [-5.66, 3.722, 18.58], [-2.181, 7.202, 18.582], [-0.097, 0.941, 18.578], [-4.966, 8.594, 18.584], [-2.877, 2.331, 18.576], [0.6, 5.81, 18.58], [-1.992, 11.058, 20.03], [-2.688, 6.185, 20.036], [3.571, 8.276, 20.027], [-5.473, 7.578, 20.034], [0.792, 9.666, 20.029], [0.094, 4.794, 20.033], [2.404, 5.942, 20.384], [-6.64, 5.246, 20.388], [-0.376, 7.331, 20.384], [-1.074, 2.462, 20.384], [-3.158, 8.72, 20.38], [-3.855, 3.853, 20.387], [-3.637, 11.252, 20.744], [-4.332, 6.379, 20.758], [1.929, 8.469, 20.748], [1.234, 3.598, 20.752], [-0.847, 9.86, 20.748], [-1.549, 4.988, 20.752]]}, "structure_relaxed_in_r2scan": {"lattice_angstrom": [[4.174, 8.349, 0.0], [-8.349, 4.174, 0.0], [-4.622, -2.449, 38.234]], "species": ["B", "B", "B", "B", "B", "B", "Zr", "Zr", "Zr", "Zr", "Zr", "Zr", "B", "B", "B", "B", "B", "B", "B", "B", "B", "B", "B", "B", "Zr", "Zr", "Zr", "Zr", "Zr", "Zr", "B", "B", "B", "B", "P", "P", "P", "P", "P", "In", "In", "In", "In", "In", "P", "P", "P", "P", "P", "In", "In", "In", "In", "In", "P", "P", "P", "P", "P", "In", "In", "In", "In", "In", "P", "P", "P", "P", "P", "In", "In", "In", "In", "In", "P", "P", "P", "P", "P", "In", "In", "In", "In", "In", "P", "P", "P", "P", "P", "In", "In", "In", "In", "In", "P", "P", "P", "P", "P", "In", "In", "In", "In", "In", "P", "P", "P", "P", "P", "In", "In", "In", "In", "In", "P", "Zr", "P", "P", "P", "P", "P", "B", "B", "B", "B", "B", "B", "Zr", "Zr", "Zr", "Zr", "Zr", "Zr", "B", "B", "B", "B", "B", "B", "B", "B", "B", "B", "B", "B", "Zr", "Zr", "Zr", "Zr", "Zr", "Zr", "B", "B", "B", "B", "B", "B", "B", "B", "B", "B", "B", "B", "Zr", "Zr", "Zr", "Zr", "Zr", "Zr", "B", "B", "B", "B", "B", "B", "B", "B", "B", "B", "B", "B", "Zr", "Zr", "Zr", "Zr", "Zr", "Zr", "B", "B", "B", "B", "B", "B"], "cartesian_positions_angstrom": [[2.537, 6.363, -16.005], [-0.929, 2.89, -16.018], [-6.501, 5.673, -16.005], [-3.719, 4.283, -16.013], [-0.244, 7.752, -15.996], [-3.021, 9.151, -15.99], [2.067, 8.893, -15.677], [-4.2, 6.795, -15.672], [-0.719, 10.276, -15.667], [-1.42, 5.412, -15.679], [-3.502, 11.667, -15.655], [1.37, 4.03, -15.667], [-2.562, 3.075, -15.332], [-5.371, 4.458, -15.298], [0.887, 6.548, -15.306], [-4.665, 9.338, -15.288], [0.198, 1.684, -15.304], [-1.886, 7.941, -15.285], [-3.118, 2.124, -13.919], [-5.111, 8.302, -13.882], [-0.244, 0.664, -13.862], [0.301, 5.541, -13.871], [-2.415, 6.911, -13.835], [-5.883, 3.432, -13.829], [2.662, 6.609, -13.495], [-6.349, 5.893, -13.505], [-3.591, 4.547, -13.516], [-0.814, 3.163, -13.515], [-2.859, 9.415, -13.449], [-0.155, 7.944, -13.441], [-0.524, 10.663, -13.223], [-4.034, 7.151, -13.19], [-3.322, 12.024, -13.148], [-1.293, 5.716, -13.163], [2.216, 9.233, -12.885], [1.528, 4.33, -12.902], [-3.977, 11.05, -11.582], [-0.606, 9.684, -11.606], [-4.426, 6.16, -11.572], [-1.819, 6.103, -10.774], [1.796, 6.43, -10.514], [-1.418, 1.989, -10.322], [-6.738, 6.278, -10.268], [-2.238, 10.378, -9.862], [-2.03, 4.163, -9.01], [2.038, 4.288, -8.948], [2.103, 8.373, -8.829], [-2.147, 8.073, -8.86], [-6.246, 4.246, -8.705], [-0.041, 8.362, -7.409], [-4.067, 4.185, -7.414], [-4.248, 8.269, -7.424], [-0.016, -0.029, -7.288], [-0.008, 4.227, -7.42], [-4.171, 2.096, -5.916], [-4.176, 6.236, -5.884], [-4.177, 10.363, -5.899], [-0.006, 2.128, -5.902], [-0.001, 6.283, -5.896], [2.087, 6.262, -4.428], [-2.087, 2.087, -4.428], [-2.087, 6.262, -4.428], [-2.087, 10.436, -4.428], [-6.262, 6.262, -4.428], [2.087, 8.349, -2.952], [-2.087, 4.174, -2.952], [-2.087, 8.349, -2.952], [-6.262, 4.174, -2.952], [2.087, 4.174, -2.952], [-4.174, 8.349, -1.476], [0.0, 0.0, -1.476], [0.0, 4.174, -1.476], [0.0, 8.349, -1.476], [-4.174, 4.174, -1.476], [-4.174, 10.436, 0.0], [0.0, 2.087, 0.0], [0.0, 6.262, 0.0], [-4.174, 2.087, 0.0], [-4.174, 6.262, 0.0], [-2.087, 6.262, 1.476], [-2.087, 10.436, 1.476], [-6.262, 6.262, 1.476], [2.087, 6.262, 1.476], [-2.087, 2.087, 1.476], [-2.087, 8.349, 2.952], [-6.262, 4.174, 2.952], [2.087, 4.174, 2.952], [2.087, 8.349, 2.952], [-2.087, 4.174, 2.952], [0.0, 4.174, 4.428], [0.0, 8.349, 4.428], [-4.174, 4.174, 4.428], [-4.174, 8.349, 4.428], [0.0, 0.0, 4.428], [0.008, 6.262, 5.908], [-4.14, 2.084, 5.888], [-4.105, 6.275, 5.897], [-4.225, 10.43, 5.95], [-0.074, 2.091, 5.908], [-6.26, 6.342, 7.222], [2.022, 6.265, 7.476], [-2.134, 2.136, 7.476], [-2.03, 6.218, 7.43], [-2.062, 10.352, 7.306], [-6.059, 4.214, 8.61], [1.858, 4.079, 8.883], [-2.084, 8.324, 8.882], [-2.13, 4.223, 9.009], [1.851, 8.392, 8.948], [-8.26, 4.138, 9.67], [-4.306, 8.4, 10.095], [-4.317, 4.307, 10.516], [-0.118, 4.037, 10.67], [-0.869, 8.715, 11.113], [-4.271, 10.548, 11.505], [2.079, 8.564, 11.713], [-2.11, 10.937, 11.776], [0.815, 6.145, 11.926], [-2.776, 2.698, 11.939], [0.304, 1.42, 11.915], [-4.157, 6.785, 12.372], [-3.242, 1.678, 13.571], [-0.387, 0.326, 13.58], [0.302, 5.195, 13.578], [-2.522, 6.631, 13.61], [-6.003, 3.057, 13.624], [-5.226, 7.954, 13.652], [-2.924, 9.203, 13.798], [-0.852, 2.942, 13.822], [-3.622, 4.341, 13.868], [2.672, 6.351, 13.848], [-6.364, 5.719, 13.903], [-0.168, 7.753, 13.894], [-1.357, 5.42, 14.193], [1.462, 3.996, 14.218], [2.146, 8.889, 14.24], [-0.644, 10.247, 14.312], [-3.428, 11.695, 14.315], [-4.1, 6.822, 14.46], [-1.858, 4.377, 15.676], [0.937, 2.981, 15.688], [1.632, 7.849, 15.679], [-1.162, 9.234, 15.711], [-3.936, 10.642, 15.717], [-4.64, 5.735, 15.76], [-3.028, 2.029, 16.054], [0.454, 5.504, 16.044], [-5.805, 3.416, 16.054], [-0.234, 0.653, 16.059], [-2.313, 6.901, 16.075], [-5.114, 8.3, 16.074], [-0.719, 3.163, 16.378], [-2.802, 9.426, 16.399], [-3.5, 4.541, 16.409], [-0.019, 8.03, 16.417], [2.763, 6.64, 16.404], [-6.29, 5.939, 16.415], [-4.013, 3.515, 17.869], [-0.53, 7.002, 17.874], [-6.806, 4.912, 17.871], [-3.319, 8.394, 17.874], [-1.234, 2.131, 17.864], [2.243, 5.618, 17.874], [-3.799, 10.917, 18.229], [-4.493, 6.046, 18.245], [1.771, 8.14, 18.228], [1.064, 3.264, 18.233], [-1.014, 9.527, 18.233], [-1.707, 4.652, 18.235], [-5.664, 3.706, 18.585], [-2.184, 7.184, 18.588], [-0.098, 0.925, 18.586], [-4.968, 8.578, 18.59], [-2.879, 2.315, 18.585], [0.6, 5.797, 18.583], [-2.003, 11.029, 20.042], [-2.696, 6.159, 20.049], [3.562, 8.245, 20.035], [-5.484, 7.548, 20.045], [0.783, 9.639, 20.038], [0.085, 4.768, 20.045], [2.388, 5.904, 20.401], [-6.655, 5.211, 20.401], [-0.387, 7.293, 20.4], [-1.086, 2.421, 20.401], [-3.174, 8.683, 20.396], [-3.871, 3.81, 20.402], [-3.654, 11.214, 20.747], [-4.347, 6.344, 20.763], [1.918, 8.433, 20.757], [1.22, 3.562, 20.759], [-0.863, 9.824, 20.757], [-1.562, 4.948, 20.761]]}}], "notes_on_the_results": {"notes": ["in cells 1, 2 and 3 the two interfaces together are rich in the semiconductor's anions, as the search could choose among a face's endings and add atoms; a real contact with fewer to draw on could have another barrier", "the chemical potentials given are in the middle of the range that the two crystals allow; the search could add or remove atoms at those, as if from a reservoir, and the interface energy includes what that gained; had the two crystals been their only source, with pure elements left over, the same cells would give about 2.6 J/m², or less if those elements reacted in turn", "at electron barriers under 0.09 eV the Fermi level is inside r²SCAN's own conduction band, whose electrons may hold the barrier up"]}, "run_times": ["structure search with the learned potential PET-MAD, 8 runs (124 to 261 atoms): 610 to 1,406 s each on 16 vCPUs (AMD EPYC).", "r²SCAN relaxation in our DFT code, 2 runs (193 to 249 atoms): 266 to 302 s each on 16 vCPUs (AMD EPYC).", "r²SCAN single point in our DFT code (249 atoms): 549 s on 60 vCPUs (AMD EPYC).", "r²SCAN relaxation in our DFT code (261 atoms): 565 s on 60 vCPUs (AMD EPYC).", "r²SCAN single point in our DFT code (261 atoms): 188 s on 60 vCPUs (AMD EPYC).", "r²SCAN single point in our DFT code (193 atoms): 289 s on 16 vCPUs (Intel Xeon)."]}